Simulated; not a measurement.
{"material": "amorphous Si₅₇Al₃₂B₁₁ oxide", "family": "silicate glasses and oxynitrides", "design": {"base": "Si", "second": "Al", "second_percent": 32, "third": "B", "third_percent": 11, "fourth": null, "fourth_percent": 0, "nitrogen": 0}, "nominal_atomic_percent": {"Al": 11.49, "B": 3.95, "O": 64.09, "Si": 20.47}, "method": "One cell of this glass, which learned potentials quenched from the melt and DFT then relaxed. One cell's values scatter about the glass's. Springs kept the hot anions from pairing. So fast a quench leaves more disorder than a real glass has, and the composition may really crystallise or unmix. VASP then calculated the cells in r²SCAN+rVV10 at one k-point, without spin. A cell counts as relaxed if no force is over 0.15 eV/Å. A learned potential proposes how the ions follow a strain or a field, and directions in which it slides are pinned. That can leave one cell's modulus a fifth too high. The moduli are Voigt's averages, an upper bound. Neighbours are counted within 1.32 times the cation's usual distance to its three nearest anions, and their means are over the cations. The mean bond length averages each kind of bond's median. The formation energy is from the elements' crystals and molecules, whose runs had their own cutoff and k-meshes, with no correction. The electrons' responses are plain r²SCAN's. The spectrum is of independent electrons on a finer mesh, with the empty bands raised by HSE06's shift. Tauc's line is fitted where α is 30,000 to 200,000 per cm, and no gap is given where it ends well below the cells' lowest transitions. The index is at 633 nm, from ε∞ in a finite field, with that spectrum's dispersion.", "check_against_measurements": {"summary": "Against measurements on dense films and bulk glasses of oxides and oxynitrides, this method's mean error, and its root-mean-square error in a change, were: density 1% low and 5% (45 cases); Young's modulus 18% low and 21% (29 cases); index 1% high and 3% (34 cases); dielectric constant κ 3% low and 37% (76 cases); Tauc gap 13% low and 23% (31 cases, and 1 with no value). Over amorphous materials of all sorts, they were 1% high and 2% for 50 bond lengths, and 1% high and 13% for 53 coordination numbers. No formation energy or thermal conductivity was compared.", "properties": {"density": {"bar": "met", "least_change_taken_as_resolved": "12%"}, "Young's modulus": {"bar": "missed, with an error in a change of 21% (23% among films), against a bar of 11% and 64% for predicting no change", "least_change_taken_as_resolved": "26%"}, "refractive index": {"bar": "missed, with an error in a change of 4.1% among films, against a bar of 3.5% and 19% for predicting no change", "least_change_taken_as_resolved": "7%"}, "dielectric constant κ": {"bar": "missed, with an error in a change of 37% (45% among films), against a bar of 15% and 90% for predicting no change", "least_change_taken_as_resolved": "57%"}, "Tauc gap": {"bar": "missed, with an error in a change of 23%, against a bar of 9% and 39% for predicting no change", "least_change_taken_as_resolved": "26%"}, "mean bond length": {"bar": "missed, with an error in a change of 2.7% among films, against a bar of 2% and 22% for predicting no change", "least_change_taken_as_resolved": "4%"}, "mean coordination number": {"bar": "missed, with an error in a change of 13% (15% among films), against a bar of 10% and 69% for predicting no change", "least_change_taken_as_resolved": "17%"}}}, "atoms_in_the_cell": {"Al": 11, "B": 5, "O": 66, "Si": 21}, "density_g_per_cm3": 2.31, "youngs_modulus_gpa": 70.17, "mean_coordination": 3.946, "mean_bond_length_angstrom": 1.644, "formation_energy_ev_per_atom": -2.939, "bulk_modulus_gpa": 38.638, "shear_modulus_gpa": 29.303, "failures": [], "structure_from_the_learned_potential": {"cubic_cell_side_angstrom": 11.3, "positions_angstrom": {"Al": [[3.529, 10.556, 6.242], [5.124, 6.025, 9.97], [8.66, 3.226, 4.096], [0.252, 9.369, 3.182], [3.991, 8.662, 0.061], [2.166, 0.486, 3.806], [1.246, 1.303, 6.996], [4.068, 6.8, 4.176], [3.169, 9.321, 3.335], [8.636, 2.497, 8.789], [8.503, 11.028, 8.835]], "B": [[6.527, 8.301, 1.094], [4.485, 4.159, 0.837], [7.103, 0.991, 10.935], [8.175, 6.726, 10.065], [6.597, 5.822, 0.678]], "O": [[10.068, 3.346, 9.115], [8.948, 1.058, 7.694], [7.474, 2.279, 3.324], [10.281, 6.07, 6.793], [9.72, 0.176, 5.288], [9.977, 9.522, 2.526], [3.815, 1.222, 0.555], [7.239, 0.332, 5.8], [0.029, 5.22, 3.374], [7.919, 6.828, 5.965], [4.799, 8.498, 3.592], [2.897, 8.312, 1.582], [9.657, 9.861, 9.276], [6.299, 4.688, 6.252], [0.26, 9.655, 4.894], [7.221, 10.187, 8.04], [3.073, 9.064, 6.869], [0.976, 3.693, 10.5], [7.318, 1.613, 0.799], [7.818, 8.832, 1.108], [5.496, 9.094, 0.823], [10.222, 2.889, 3.352], [6.008, 0.253, 10.628], [1.697, 10.354, 2.799], [8.724, 2.636, 5.737], [5.046, 11.193, 7.044], [2.958, 0.873, 6.918], [3.285, 4.086, 0.209], [2.5, 8.1, 4.463], [1.013, 0.91, 5.115], [1.535, 5.925, 0.797], [0.273, 11.178, 7.202], [9.51, 6.645, 2.068], [4.836, 3.311, 1.827], [1.169, 3.487, 1.787], [1.345, 7.102, 6.77], [6.879, 6.373, 10.438], [3.441, 10.721, 4.522], [3.787, 6.59, 5.884], [3.628, 10.193, 10.602], [5.447, 0.844, 2.539], [7.235, 3.392, 8.423], [7.614, 4.975, 1.089], [6.0, 6.664, 4.45], [8.108, 1.092, 9.948], [7.611, 8.752, 3.68], [0.657, 7.601, 2.651], [8.383, 7.537, 9.008], [4.067, 1.154, 9.278], [2.999, 1.741, 3.025], [11.052, 7.599, 8.808], [6.085, 9.2, 5.762], [10.159, 4.325, 1.133], [5.345, 5.093, 0.279], [9.561, 8.584, 6.904], [0.726, 5.145, 8.468], [3.155, 6.073, 2.879], [7.862, 11.069, 2.561], [5.005, 2.653, 7.268], [6.337, 6.971, 1.43], [8.072, 4.873, 4.23], [5.118, 4.977, 8.617], [9.227, 6.249, 10.794], [1.055, 2.625, 8.013], [10.122, 7.366, 4.523], [4.068, 7.295, 10.33]], "Si": [[1.712, 4.298, 0.478], [9.116, 5.527, 0.947], [4.34, 1.298, 7.732], [9.475, 7.228, 6.006], [11.204, 10.986, 5.65], [2.652, 7.719, 6.092], [4.233, 1.788, 2.017], [4.36, 0.297, 10.653], [8.652, 1.101, 6.061], [6.524, 10.478, 6.66], [11.04, 3.885, 2.444], [10.647, 6.65, 3.192], [9.686, 8.438, 8.558], [0.246, 6.468, 7.746], [2.119, 6.897, 1.956], [8.384, 9.557, 2.442], [5.939, 3.979, 7.679], [7.041, 1.137, 2.35], [7.107, 5.627, 5.235], [6.237, 8.354, 4.37], [0.337, 3.671, 9.012]]}}, "structure_relaxed_by_dft": {"cubic_cell_side_angstrom": 11.281, "positions_angstrom": {"Al": [[3.529, 10.536, 6.226], [5.11, 6.025, 9.946], [8.655, 3.223, 4.105], [0.265, 9.357, 3.146], [3.962, 8.655, 0.052], [2.164, 0.489, 3.801], [1.232, 1.287, 6.977], [4.067, 6.795, 4.154], [3.176, 9.31, 3.314], [8.62, 2.485, 8.785], [8.493, 11.004, 8.839]], "B": [[6.495, 8.297, 1.089], [4.482, 4.154, 0.835], [7.085, 1.004, 10.927], [8.166, 6.715, 10.039], [6.582, 5.82, 0.669]], "O": [[10.04, 3.353, 9.104], [8.933, 1.045, 7.693], [7.465, 2.271, 3.348], [10.24, 6.057, 6.808], [9.694, 0.159, 5.279], [9.969, 9.502, 2.503], [3.807, 1.238, 0.564], [7.219, 0.342, 5.805], [0.027, 5.203, 3.377], [7.895, 6.839, 5.955], [4.8, 8.489, 3.574], [2.886, 8.302, 1.571], [9.65, 9.842, 9.29], [6.301, 4.682, 6.242], [0.261, 9.622, 4.863], [7.213, 10.162, 8.039], [3.056, 9.049, 6.852], [0.974, 3.669, 10.482], [7.297, 1.632, 0.81], [7.796, 8.817, 1.091], [5.46, 9.093, 0.835], [10.212, 2.866, 3.362], [5.992, 0.261, 10.618], [1.705, 10.346, 2.784], [8.731, 2.636, 5.744], [5.034, 11.172, 7.044], [2.945, 0.865, 6.906], [3.278, 4.08, 0.216], [2.508, 8.086, 4.437], [1.003, 0.902, 5.106], [1.516, 5.907, 0.794], [0.272, 11.13, 7.187], [9.496, 6.636, 2.068], [4.839, 3.314, 1.832], [1.173, 3.468, 1.791], [1.326, 7.073, 6.716], [6.864, 6.381, 10.417], [3.438, 10.703, 4.509], [3.789, 6.583, 5.865], [3.608, 10.191, 10.586], [5.439, 0.84, 2.551], [7.211, 3.362, 8.409], [7.603, 4.971, 1.085], [5.993, 6.649, 4.432], [8.093, 1.095, 9.941], [7.608, 8.738, 3.665], [0.662, 7.585, 2.648], [8.383, 7.523, 8.979], [4.06, 1.175, 9.265], [2.996, 1.754, 3.039], [11.062, 7.593, 8.794], [6.073, 9.188, 5.749], [10.144, 4.311, 1.142], [5.337, 5.084, 0.266], [9.563, 8.588, 6.894], [0.74, 5.131, 8.453], [3.156, 6.053, 2.86], [7.855, 11.051, 2.545], [4.986, 2.652, 7.236], [6.307, 6.965, 1.428], [8.079, 4.873, 4.225], [5.107, 4.963, 8.605], [9.216, 6.232, 10.771], [1.035, 2.606, 7.993], [10.106, 7.347, 4.525], [4.048, 7.284, 10.314]], "Si": [[1.706, 4.281, 0.477], [9.107, 5.517, 0.946], [4.323, 1.3, 7.715], [9.457, 7.223, 6.007], [11.18, 10.944, 5.632], [2.642, 7.702, 6.069], [4.23, 1.794, 2.031], [4.347, 0.311, 10.638], [8.641, 1.098, 6.06], [6.511, 10.458, 6.66], [11.027, 3.863, 2.451], [10.632, 6.638, 3.193], [9.691, 8.429, 8.55], [0.252, 6.451, 7.731], [2.114, 6.883, 1.946], [8.376, 9.538, 2.422], [5.926, 3.968, 7.661], [7.033, 1.14, 2.358], [7.1, 5.625, 5.222], [6.234, 8.34, 4.357], [0.333, 3.659, 8.996]]}}, "run_times": ["melt and quench on the learned potential PET-MAD-S 1.6 (with VASP's single points, to correct its pressure), 6 runs (103 atoms): 4,084 to 7,631 s each on 4 vCPUs (AMD EPYC, Intel Xeon).", "r²SCAN+rVV10 relaxation in VASP, 6 runs (103 atoms): 246 to 822 s each on 16 vCPUs (AMD EPYC, Intel Xeon).", "r²SCAN response to a field in VASP, 4 runs (103 atoms): 1,261 to 1,717 s each on 16 vCPUs (AMD EPYC).", "r²SCAN+rVV10 force constants in VASP, 4 runs (103 atoms): 401 to 681 s each on 16 vCPUs (AMD EPYC, Intel Xeon).", "r²SCAN+rVV10 elastic constants in VASP, 6 runs (103 atoms): 692 to 1,463 s each on 16 vCPUs (AMD EPYC, Intel Xeon).", "HSE06 levels in VASP, 4 runs (103 atoms): 130 to 157 s each on 16 vCPUs (AMD EPYC, Intel Xeon).", "r²SCAN optical spectrum in VASP, 4 runs (103 atoms): 438 to 740 s each on 16 vCPUs (AMD EPYC).", "r²SCAN response to a field in VASP (again, by damped steps, as the Born charges had missed their sum rule) (103 atoms): 1,756 s on 16 vCPUs (AMD EPYC)."]}